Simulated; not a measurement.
{"formula": "CuGaTe2", "space_group": "I-42d", "property": "point defect", "of": {"defect": "interstitial Te"}, "method": {"name": "HSE06 supercell at one k-point, with the atoms held where r²SCAN+rVV10 left them after a search in PBEsol, and corrected for its size", "program": "VASP 6.6.1, with our DFT code for the band gap and the permittivities, and pydefect 0.10.1 for the correction", "known_error": "This sort of defect wasn't checked systematically, but donors' levels deeper than 0.1 eV were 0.3 eV from measured ones on average, and anion vacancies' 0.5 eV."}, "notes": ["Charges from +2 to −2 were calculated, in a supercell of 48 atoms whose images lie 11.2 Å apart. There, at one mean-value k-point, away from Γ, VASP relaxed 19 defect structures with PBEsol, and then, with r²SCAN+rVV10, the best at each charge that the defect held. A relaxation stops, often at its first step in the second functional, once it is predicted to gain under 4 meV more in the first or 8 meV in the second, and that gain is counted. One that runs out of steps may have up to 50 meV left. The size correction (after Kumagai and Oba) uses a static permittivity of 13.0 to 13.7 by axis.", "Each charge's spin was chosen in PBEsol, at a k-point that splits degenerate levels, so a higher one may be the true one. Only its likeliest places were calculated, so a lower one may have been missed. Only the nearest neighbours are listed, so longer bonds may be left out.", "The remaining notes are on the crystal's structure and ground state.", "r²SCAN+rVV10 puts Cu's and Ag's filled d levels too high, so such a compound's gap is typically 0.6 to 1.1 eV too narrow, and can close.", "With spin–orbit coupling a gap in r²SCAN+rVV10 is usually too narrow, so it needn't be nearer the real one than the gap without."], "caution": "Some of these results are doubtful; see the notes after them.", "values": {"host_band_gap_eV": 1.39, "stable_charges": [1, 0, -1], "transition_levels": [{"charges": "+1/0", "above_valence_band_eV": 0.09, "below_conduction_band_eV": 1.3}, {"charges": "0/-1", "above_valence_band_eV": 1.2, "below_conduction_band_eV": 0.2}]}, "structure": {"cell": {"a": 5.998, "c": 11.964}, "sites": [["Cu", "4a", 0, 0, 0], ["Ga", "4b", 0, 0, 0.5], ["Te", "8d", 0.2383, 0.25, 0.125]], "relaxed_in": "r²SCAN+rVV10", "starting_structure": "a calculated one from the Materials Project"}, "ground_state": {"method": "r²SCAN+rVV10", "program": "our DFT code", "energy_above_hull_meV_per_atom": 0, "magnetic_order": "none"}, "notes_on_the_results": {"notes": ["VASP then ran HSE06 on five of the defect's structures and on the perfect cell, with the atoms held. Those are the states that were stable in r²SCAN or might become so, and the hybrid hasn't tested any other charge. The valence-band top is the perfect cell's highest level, moved by r²SCAN's step from its k-point to the true top, and the gap of 1.4 eV is HSE06's by our DFT code. These values leave out spin–orbit coupling, which narrows the ground state's gap by 0.19 eV.", "As the Fermi level rises through the gap, the defect's charge goes from +1 to 0, then −1. (+1/0) lies 0.09 eV above the valence-band top and 1.30 eV below the conduction-band bottom. (0/−1) lies 1.20 eV above the valence-band top and 0.20 eV below the conduction-band bottom.", "Counting from the valence-band top, the study from r²SCAN+rVV10's energies, in the same gap, has (+1/0) at 0.25 eV; (0/−1) at 0.97 eV. Not all of that study's levels are settled.", "At a charge of −1, with one unpaired electron and 53% of the atoms' spin on one Ga, one Cu and one Te, it has 1 Ga at 2.57 Å and 2 Te at 2.83 to 2.93 Å, and one Ga atom has moved 1.4 Å away from it. At a charge of 0, it has 1 Ga at 2.48 Å, 1 Te at 2.73 Å and 1 Cu at 2.90 Å, and one Te atom has moved 1.0 Å away from it. At a charge of +1, with one unpaired electron and 70% of the atoms' spin on one Cu and three Te, it has 1 Ga at 2.52 Å, 1 Cu at 2.70 Å and 1 Te at 2.72 Å, and one Te atom has moved 1.1 Å away from it.", "The level (+1/0) lies so near the valence-band top that the charge +1 may not be stable.", "The remaining notes are on the crystal's structure and ground state.", "Learned potentials relaxed some other structures of this formula and put them higher, and DFT didn't calculate them, so one may still be lower."]}, "run_times": {"this_property": ["Our DFT code, r²SCAN single point, 2 runs (8 atoms): 7 s (75 k-points) and 12 s (200 k-points) on 4 vCPUs (AMD EPYC).", "Our DFT code, r²SCAN single point with band energies, 3 runs (8 atoms): from 9 s (147 k-points, bands at 3 k-points) to 21 s (147 k-points, bands at 70 k-points) on 4 vCPUs (AMD EPYC), summing to 39 s.", "Our DFT code, HSE06 single point with band energies (8 atoms, 75 k-points, bands at 2 k-points): 49 s on 16 vCPUs (AMD EPYC).", "Our DFT code, r²SCAN DFPT Γ-point phonons, permittivity and Born charges with their ground state (8 atoms, 147 k-points, further k-points of its own for the field's response): 54 s on 16 vCPUs (AMD EPYC).", "pydefect, finite-size charge corrections, 21 runs: 2 to 3 s each on 4 vCPUs, summing to 50 s.", "Its runs, timed or not, include those on the perfect crystal, and the semilocal search for the defect's structures."]}}